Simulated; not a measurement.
{"formula": "SmCuSb2", "space_group": "P4/nmm", "property": "electric field gradients and quadrupole couplings", "method": {"name": "r²SCAN", "program": "our DFT code", "known_error": "In our tests on 74 crystals, 83 quadrupole couplings of various elements lay typically 10% from the measured ones, and within 25% four times in five, though small ones can be far off."}, "notes": ["The gradients are for atoms at rest. Vzz is the tensor's principal value of largest size. A coupling is the size of eQVzz/h, for the isotope's tabulated quadrupole moment Q (Stone, IAEA, INDC(NDS)-0833, 2021). A site's number counts its element's sites in the structure's order.", "Spin–orbit coupling is left out, which can move the gradients at and beside Sb. In our tests it moved some heavy elements' by next to nothing, and Bi's in Bi₂Se₃ by over half.", "In our tests on five metals of lanthanides with 4f in the core, each relaxed in both codes, our DFT code's and VASP's gradients at atoms other than the lanthanide and Pt differed by up to a quarter, and small ones and their asymmetries by more.", "Any hyperfine field from the 4f moments of Sm is left out.", "The remaining notes are on the crystal's structure and ground state.", "Sm is calculated as trivalent, with its 4f electrons held in the core, so their moment and levels are left out. Its PAW file is pslibrary's, regenerated with an added f projector that was set by agreement with VASP.", "The ground state's values with spin–orbit coupling are our DFT code's without it, plus the changes that VASP finds in r²SCAN, since our DFT code can't add it with our PAW files that hold 4f electrons in the core."], "caution": "Some of these results are doubtful; see the notes after them.", "values": {"sites": {"Sm": {"Vzz_1e21_V_per_m2": null}, "Cu": {"Vzz_1e21_V_per_m2": 0.01}, "Sb1": {"Vzz_1e21_V_per_m2": -36.0, "asymmetry": 0.0, "isotope": "121Sb", "quadrupole_coupling_size_MHz": 472, "highest_NQR_line_MHz": 142}, "Sb2": {"Vzz_1e21_V_per_m2": 3.75, "asymmetry": 0.0, "isotope": "121Sb", "quadrupole_coupling_size_MHz": 49.3, "highest_NQR_line_MHz": 14.8}}}, "structure": {"origin_choice": 2, "cell": {"a": 4.29, "c": 10.218}, "sites": [["Sm", "2c", 0.25, 0.25, 0.2519], ["Cu", "2a", 0.75, 0.25, 0], ["Sb", "2b", 0.75, 0.25, 0.5], ["Sb", "2c", 0.25, 0.25, 0.8472]], "relaxed_in": "r²SCAN", "starting_structure": "a calculated one from the Materials Project"}, "ground_state": {"method": "r²SCAN", "program": "our DFT code", "energy_above_hull_meV_per_atom": 0, "magnetic_order_without_4f_moments": "none"}, "notes_on_the_results": {"notes": ["In 10²¹ V/m², Vzz comes out as +1.5 (asymmetry 0.00) at Sm. That isn't given as a value, since the 4f electrons are frozen as a round shell, which leaves out their own gradient.", "By Löwdin's projections, Cu's d orbitals hold 9.78 electrons, and dxy + dx²−y² − (dxz + dyz)/2 − dz² is +0.02, with z along the axis of Vzz. These counts move charge from anions to cations, so they compare only between sites with like neighbours, and to about 0.03 electron. A positive imbalance makes Vzz more positive, but uneven p orbitals, which aren't counted, often outweigh it.", "At Sb1 and Sb2, a coarser mesh of k-points may change the gradient by up to a quarter, or by 0.04 × 10²¹ V/m² where it is small.", "At Cu the asymmetry comes out as 0.00, with Vzz along c, and 63Cu's coupling and highest NQR line as 0.031 and 0.016 MHz. Only Vzz is given as a value, and it shows only that the gradient is near zero, since in a metal so small a one may be mostly the k-mesh's noise.", "The remaining notes are on the crystal's structure and ground state.", "Learned potentials relaxed some other structures of this formula and put them higher, and DFT didn't calculate them, so one may still be lower."]}, "run_times": {"this_property": ["Our DFT code, r²SCAN single point with electric field gradients (8 atoms, 2,250 k-points): 16 s on 16 vCPUs (AMD EPYC).", "Our DFT code, r²SCAN single point with electric field gradients (8 atoms, 968 k-points): 26 s on 4 vCPUs (AMD EPYC).", "Our DFT code, r²SCAN single point (8 atoms, 486 k-points): 22 s on 4 vCPUs (AMD EPYC).", "Together these used 7.5 vCPU-minutes."]}}